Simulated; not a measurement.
{"formula": "FeGa2VO6", "space_group": "C2/c", "property": "relaxed structure and formation energy", "method": {"name": "r²SCAN+U (U = 2.5 eV on Fe and 1 eV on V)", "program": "dft", "known_error": "On oxides and halides with a U in our tests, it missed measured formation enthalpies by 0.03 eV per atom and volumes by 1% on average. Its competing phases and elements may have used one too. Put on one zero, their energies agreed within 0.13 meV per atom in nine of ten, but about one magnetic run in fifty ended in another state."}, "notes": ["A learned potential took the relaxation's first steps, and DFT finished it. No distortion of lower symmetry was looked for, except any that an order of spins or orbitals brings, so the crystal may be unstable against one.", "The hull is built from a list of measured and predicted phases of these elements, in the same method. Most of those were relaxed by a learned potential and then loosely by DFT, which in a few left the potential's cell as it was.", "The energies of the metals with a U, and of O₂, F₂ and Cl₂, each have a shift that is fitted to measured formation enthalpies.", "A label such as O1 counts that element's sites, in the structure's order.", "The formation energy is relative to Fe's fitted energy, α-Ga, V's fitted energy and O₂'s fitted energy.", "Our list of phases has no other structure of this formula, so none was compared.", "Its gap is called direct or indirect in the zone of the magnetic cell, which is twice as large as the crystal's primitive cell and folds its bands.", "In our tests on oxides, the gap in r²SCAN with a U missed measured ones by 0.5 eV on average, and was about as often too wide as too narrow.", "r²SCAN+U can choose the wrong magnetic order, or give one to a crystal that really has none."], "caution": "Some of these results are doubtful; see the notes after them.", "values": {"formation_energy_eV_per_atom": -2.105, "energy_above_hull_meV_per_atom": 43, "band_gap_eV": 0.57, "gap_is_direct": false, "least_direct_gap_eV": 0.67, "density_g_per_cm3": 5.18, "volume_Å3_per_atom": 10.97, "magnetic_order": "antiferromagnetic", "kind_of_order_is_decided_in_this_method": false, "net_moment_μB_per_formula_unit": 0.0, "dimensions_of_bonding": 3, "is_polar": false, "nearest_neighbours_Å": {"Ga–O": 1.84, "V–O": 1.84, "Fe–O": 2.11}, "neighbours": {"Fe": "6 O (2 at 2.11, 2 at 2.13 and 2 at 2.15 Å) [FeO₆ octahedron, angles 77 to 101°]", "Ga": "4 O (2 at 1.84, 1 at 1.85 and 1 at 1.86 Å) [GaO₄ tetrahedron, angles 104 to 115°]", "V": "6 O (2 at 1.84, 2 at 1.98 and 2 at 2.04 Å) [VO₆ octahedron, uneven bonds, angles 84 to 95°]", "O1": "1 Ga at 1.84 Å, 1 V at 1.84 Å (Ga–O–V 135°) and 1 Fe at 2.11 Å", "O2": "1 Ga at 1.84 Å, 1 V at 1.98 Å and 2 Fe at 2.13 and 2.15 Å", "O3": "2 Ga at 1.85 and 1.86 Å and 1 V at 2.04 Å"}, "shortest_distances_of_other_pairs_Å": {"Fe–V": 3.02, "Fe–Fe": 3.03, "Ga–Ga": 3.06, "Fe–Ga": 3.39, "Ga–V": 3.39}, "lowest_mixture_of_other_formulas": [{"formula": "GaVO3", "space_group": "C2/c", "share_of_atoms": 0.5, "formation_energy_eV_per_atom": -2.356, "structure_is_from": "our own calculations"}, {"formula": "Fe2O3", "space_group": "R-3c", "share_of_atoms": 0.25, "formation_energy_eV_per_atom": -1.703, "structure_is_from": "the Materials Project"}, {"formula": "Ga2O3", "space_group": "C2/m", "share_of_atoms": 0.25, "formation_energy_eV_per_atom": -2.176, "structure_is_from": "the Materials Project"}], "energy_above_that_mixture_meV_per_atom": 43}, "structure": {"cell": {"a": 9.542, "b": 9.007, "c": 5.172, "beta": 99.07}, "sites": [["Fe", "4e", 0, 0.0876, 0.25], ["Ga", "8f", 0.1884, 0.4087, 0.303], ["V", "4e", 0, 0.7384, 0.25], ["O", "8f", 0.1009, 0.2643, 0.084], ["O", "8f", 0.1164, 0.0982, 0.6418], ["O", "8f", 0.1345, 0.4141, 0.6315]], "relaxed_in": "r²SCAN+U (U = 2.5 eV on Fe and 1 eV on V)", "before_relaxation": {"source": "a calculated one from the Alexandria database", "space_group": "C2/c", "cell": {"a": 9.661, "b": 9.146, "c": 5.239, "beta": 99.12}, "sites": [["Fe", "4e", 0, 0.087, 0.25], ["Ga", "8f", 0.189, 0.4082, 0.3029], ["V", "4e", 0, 0.7362, 0.25], ["O", "8f", 0.1013, 0.264, 0.0856], ["O", "8f", 0.1159, 0.0989, 0.6405], ["O", "8f", 0.1347, 0.415, 0.6312]]}}, "notes_on_the_results": {"notes": ["Through its 6 O, Fe shares edges with 2 Fe and 3 V, and corners with 6 Ga. Through its 4 O, Ga shares corners with 3 Fe, 2 Ga (Ga–O–Ga 111°) and 4 V. Through its 6 O, V shares edges with 3 Fe, and corners with 8 Ga.", "The magnetic order is undecided, since the lowest states are too close to rank with confidence.", "The gap depends on the order: in r²SCAN+U and on the same k-points, another state, with a net moment of 5.0 μB per formula unit, has a gap that is 0.09 eV narrower.", "Occupations of the d shells' natural orbitals, out of 1 for each spin, with U = 2.5 eV on Fe and 1 eV on V: Fe, majority 1.00 × 2, 0.99 × 2, 0.98 and minority 0.96, 0.12, 0.10, 0.04, 0.03; V, majority 0.99, 0.36, 0.27, 0.25, 0.22 and minority 0.31, 0.27, 0.18, 0.17, 0.09.", "The electrons with a U may settle in several states, and this is the lowest that a search found in this cell."]}, "run_times": {"relaxation_and_ground_state": ["The learned potential PET-OMat, first guess at the structure, which DFT may not use (20 atoms): 9 s on 4 vCPUs (Intel Xeon).", "r²SCAN+U single point, 6 runs: from 17 s (20 atoms, 90 k-points, light settings) to 28 s (20 atoms, 48 k-points, spin-polarised) on 4 vCPUs (AMD EPYC), summing to 2.3 min.", "r²SCAN+U single point, 32 runs (spin-polarised): from 11 s (20 atoms, 90 k-points, light settings) to 60 s (80 atoms, 30 k-points, light settings) on 16 vCPUs, summing to 15 min.", "r²SCAN+U search for the lowest filling of the orbitals, 2 runs (spin-polarised, light settings): 25 s (40 atoms, 6 k-points) and 3.1 min (20 atoms, 12 k-points) on 4 vCPUs (AMD EPYC).", "r²SCAN+U relaxation, 3 runs (spin-polarised): from 33 s (20 atoms, 90 k-points, 6 steps) to 47 s (40 atoms, 54 k-points, 5 steps) on 16 vCPUs (AMD EPYC), summing to 1.9 min.", "r²SCAN+U single point with band energies, 2 runs (40 atoms, 96 k-points, spin-polarised): 54 s (bands at 21 k-points) and 1.7 min (bands at 123 k-points) on 16 vCPUs (AMD EPYC).", "Together these used 5.6 vCPU-hours."]}}